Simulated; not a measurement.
{"title": "HCl breaking the Si–Si back bond of (*Ge)(*Si)SiCl₂, on Si₀.₅Ge₀.₅(100)-(2×1), with one Cl on each dimer atom (after 1 HCl)", "sort": "cleavage of a back bond", "process": "chemical etching, by neutral molecules or atoms in a vacuum, with no ions, light or solvent", "equation": "(*Ge)(*Si)SiCl₂ + HCl(g) → (*Ge)SiCl₃ + *SiH", "notation": "A star marks an atom that is bound to the rest of the solid, a dot a dangling bond, and (g) one molecule or atom in the gas.", "surface": "Si₀.₅Ge₀.₅(100)-(2×1), with one Cl on each dimer atom. The surface had already been through (*Ge)(*GeCl)(*Si)SiCl + HCl(g) → (*Ge)(*Si)SiCl₂ + *GeHCl. Each earlier step gave the lowest such product that a search found, whatever its barrier.", "molecules": ["HCl, hydrogen chloride"], "series": [{"series": "A molecule breaks one of a surface atom's bonds (the etchant: HCl; the proton's relay: none; the surface: Si₀.₅Ge₀.₅(100)-(2×1), with one Cl on each dimer atom; the site: 1; the atom's end groups: Cl₂; the atom's bonds to the solid: 2; the earlier steps: 1 × HCl; the kind of bond: one to the solid)", "what_changes": "the bond", "here": "to *Si (a back bond)"}, {"series": "A molecule breaks one of a surface atom's bonds (the etchant: HCl; the proton's relay: none; the atom's end groups: Cl₂; the atom's bonds to the solid: 2; the earlier steps: 1 × HCl; the kind of bond: one to the solid)", "what_changes": "the surface and its site, and where an atom has unlike bonds the one that breaks", "here": "Si₀.₅Ge₀.₅(100)-(2×1), with one Cl on each dimer atom; site 1; (*Ge)(*Si)SiCl₂; bond to *Si (a back bond)"}, {"series": "A molecule breaks one of a surface atom's bonds (the etchant: HCl; the proton's relay: none; the surface: Si₀.₅Ge₀.₅(100)-(2×1), with one Cl on each dimer atom; the site: 1; the atom's end groups at first: Cl; the kind of bond: one to the solid; the earlier steps' gas: HCl)", "what_changes": "the number of earlier steps on that atom, and where an atom has unlike bonds the one that breaks", "here": "1, (*Ge)(*Si)SiCl₂, bond to *Si (a back bond)"}], "method": {"slab": "The slab was cut from the bulk crystal, with 7 atomic layers and an H-capped back. The lowest 2 layers and their H are held. For this record DFT relaxed all but the 32 held atoms of the slab's 82 (Ge₂₈Si₂₈H₁₇Cl₉), in a periodic cell of 11.07 by 11.07 Å at 90° (1.22 nm²) that is 27.5 Å high. The cell's sides and the held atoms' places were set beforehand, with our DFT code, another plane-wave PAW code.", "dft": "Plane-wave PAW DFT in VASP 6.6.1, with a cutoff of 500 eV, a 2×2 mesh of k-points shifted from Γ by 0.5 and 0.5 of a step, Gaussian smearing of 0.01 eV and a dipole correction. Each gas is one molecule in a box, at the same cutoff. The PAW datasets are VASP's Cl_h, Ge_GW, H_GW and Si, whose projectors are applied in real space on slabs. Structures were converged on r²SCAN+rVV10's own forces, to 0.03 eV/Å unless a doubt says otherwise, by our optimiser, in which a learned potential only chooses the next point. A few later relaxations took BFGS steps instead. Each energy is then a single point from a fresh start, with its total moment held at a whole number. Where a closed shell on a slab had orbitals that polarise easily, or a narrow gap, a start with opposed moments was tried too, and a triplet if that won, if the gap was narrow or, in r²SCAN+rVV10, if one atom had filled and empty levels close together. A molecule with a small gap was tried at other total moments. Other methods began from r²SCAN+rVV10's moments, and on a slab kept an open shell's total. The lowest state is given, and that search can miss a lower one. The values in HSE06-D3(BJ), rev-vdW-DF2 and RPBE are such single points on r²SCAN+rVV10's structures, and not those methods' own minima or saddles. RPBE has no dispersion term, so can put a state that dispersion binds, as it does a large adsorbed molecule, far too high. Short launches in RPBE start each run, seed its spins, and print the charges of r²SCAN+rVV10's orbitals, which they then hold still. Their energies and forces, of which VASP can warn, aren't used. HSE06's exact exchange is on VASP's coarser grid (PRECFOCK = Fast), which by an estimate puts about 1% of such cases off by 0.02 to 0.05 eV, or over 10% of a small value.", "search": "Paths were searched with the potential PET-MAD (PET-MAD-S 1.6, learned from r²SCAN without spin), with D3(BJ) added. From 1 choice of reacting atoms it relaxed 80 poses with the bonds half made, tried to climb from 1 of them to saddles, and drove the bonds from 26 other starts, and found 0 paths. 2 of the lowest paths were then tried in DFT. The record gives one that runs downhill from the gas if there is one, and otherwise the lowest, preferring those without side reactions. Each saddle has a negative curvature in DFT, and was followed down on both sides. A lower path, or another reaction altogether, may exist. Any barrier between the gas and the path's start wasn't searched for in DFT. Beside those counts, a second search from 21 new starts, with another learned potential, offered DFT two further paths. The path that is given came from it. The lowest product was also sought by a second search, from new starts. DFT also relaxed another form of the surface before the step, which was built by exchanging the places of unlike groups on one or two atoms.", "clusters": "A value “on a cluster” is the slab's in HSE06-D3(BJ), plus the named method's less HSE06-D3(BJ)'s on H16Cl4Ge3Si6, which is cut from each structure around the reacting atoms, with H on its 15 cut bonds. A gas is its own cluster. Those runs are PySCF's, all-electron and scalar-relativistic (X2C), with density fitting and no counterpoise correction. The functionals are in x2c-TZVPPall with added diffuse functions, and the VV10 and rVV10 terms are evaluated on densities that were converged without them. Whatever the cluster leaves out, such as most of a molecule's binding by dispersion, stays the hybrid's. As a test of the cut, the change from r²SCAN+rVV10 to HSE06-D3(BJ) in the barrier differs by 0.02 eV between cluster and slab, or 1% of that value. In six steps of deposition, ωB97M-V's values on a cluster lay a mean 0.07 eV (6%) from its values on the whole slab in our DFT code, mostly binding more, and 0.19 eV (25%) for one adsorption.", "zero_point_terms": "They are harmonic, from the vibrations of 10 atoms at and around the reacting bonds, with all the others held. DFT's are from central differences of 0.03 Å, which soften the turning of an X–H, so that a free H₂'s or HF's reads up to about 200i cm⁻¹. "}, "known_errors": ["Where 17 saddles from the same search were set against experiments, mostly for small molecules on silicon and metals, r²SCAN+rVV10's energy from the gas was off by 0.38 eV on average (70% of their mean size), and too low in 16. Against seven measured activation energies of eliminations from silanes, halodisilanes and germanes in the gas, r²SCAN+rVV10 with zero-point terms was off by 0.18 eV on average (8%), and missed our mark on the changes between like reactions (0.28 eV off, or about 100% of their mean size). On those molecules ωB97M-V (7%) and CCSD(T) (5%) met our marks. The highest step of one atom's removal didn't predict the measured activation energies of eight whole etches of Si and SiO₂, and missed our mark. Three of those, all by halogens or their atoms, had a stage for which no path to a stable product was found, and the other five were off by 0.8 eV on average (about 80%). These checks, and any counts of repeated searches, are from calculations in our DFT code, another code. The quickest 26 of 28 steps that were searched afresh in both codes had the same sort of outcome, though in one a search found only a part of the path. Their r²SCAN+rVV10 barriers and other energies differed by a mean 0.018 eV (under 2%), and by at most 0.05 eV but for two reaction energies (0.13 and 0.28 eV), whose searches probably found different products. The other 2 weren't compared.", "In a random 44 steps with a whole barrier, a harder search from another seed moved that by a mean 0.04 eV (3%), and lowered no highest saddle by over 0.05 eV, but in two it found only a barrier 0.3 or 0.5 eV (5 or 48%) higher. Of eight with a partial or stray path, it lowered one by 1.05 eV (75% of those barriers' mean). Of 11 with no barrier, it gave a saddle in one. ", "Energies are electronic ones, extrapolated to no smearing, with no zero-point, thermal or entropy terms and no spin–orbit coupling. They hold for this slab and coverage, and the slab's size wasn't varied for this case.", "A surface that earlier steps prepared may not be in its lowest form. "], "doubts": ["The alloy is one random arrangement, with each layer half Ge and every dimer Si–Ge, whereas Ge gathers at a real face.", "Some of these results are doubtful; see the notes after them."], "reacting_bonds": {"mechanism_searched": "The reacting Si atom gains Cl, and the Si atom from which it parts gains H.", "site_and_mechanism": "directly", "bonds_to_form": ["Si49–Cl83", "Si42–H84"], "bonds_to_break": ["Cl83–H84", "Si49–Si42"]}, "outcome": "Two saddles were found on the path.", "values": [{"quantity": "barrier", "definition": "The energy of saddle 1 less that of the path's start. It's the path's largest rise from a minimum to a later saddle.", "eV": {"r²SCAN+rVV10": 1.67, "HSE06-D3(BJ)": 1.83, "rev-vdW-DF2": 1.47, "RPBE": 2.09, "ωB97M-V on a cluster": 2.05}, "agreement": "The slab's 3 methods with dispersion span 0.36 eV, or 22% of r²SCAN+rVV10's value.", "zero_point_term_to_add_eV": {"r²SCAN+rVV10": -0.07}}, {"quantity": "saddle's energy from the gas", "definition": "The energy of saddle 1 less that of the reactants apart. It's negative where the saddle lies below the gas's level.", "eV": {"r²SCAN+rVV10": 1.49, "HSE06-D3(BJ)": 1.65, "rev-vdW-DF2": 1.31, "RPBE": 2.18, "ωB97M-V on a cluster": 1.88}, "agreement": "The slab's 3 methods with dispersion agree on the sign, and span 0.34 eV, or 23% of r²SCAN+rVV10's value. RPBE, without dispersion, has the same sign as r²SCAN+rVV10.", "zero_point_term_to_add_eV": {"r²SCAN+rVV10": -0.05}}, {"quantity": "reverse barrier", "definition": "The energy of saddle 1 less that of the path's end. It's the largest such rise on the way back from the path's end.", "eV": {"r²SCAN+rVV10": 2.28, "HSE06-D3(BJ)": 2.29, "rev-vdW-DF2": 1.99, "RPBE": 2.2, "ωB97M-V on a cluster": 2.69}, "agreement": "The slab's 3 methods with dispersion span 0.30 eV, or 13% of r²SCAN+rVV10's value.", "zero_point_term_to_add_eV": {"r²SCAN+rVV10": -0.12}}, {"quantity": "largest rise", "definition": "Each method's own largest rise from one state to a later one, between the reactants and the products, among the states that it calculated. In r²SCAN+rVV10 it's from the path's start to saddle 1.", "eV": {"r²SCAN+rVV10": 1.67, "HSE06-D3(BJ)": 1.83, "rev-vdW-DF2": 1.47, "RPBE": 2.18, "ωB97M-V on a cluster": 2.05}, "agreement": "The slab's 3 methods with dispersion span 0.36 eV, or 22% of r²SCAN+rVV10's value.", "zero_point_term_to_add_eV": {"r²SCAN+rVV10": -0.07}}, {"quantity": "adsorption energy", "definition": "The energy of the path's start less that of the reactants apart. It's negative where the gas binds, before it reacts. Only places near the reacting sites were searched.", "eV": {"r²SCAN+rVV10": -0.18, "HSE06-D3(BJ)": -0.18, "rev-vdW-DF2": -0.17, "RPBE": 0.08, "ωB97M-V on a cluster": -0.17}, "agreement": "The slab's 3 methods with dispersion agree on the sign, and span 0.01 eV, or 6% of r²SCAN+rVV10's value. RPBE, without dispersion, has the opposite sign to r²SCAN+rVV10.", "zero_point_term_to_add_eV": {"r²SCAN+rVV10": 0.02}}, {"quantity": "reaction energy"}, {"quantity": "reaction energy, from a lower form of the surface"}], "rate_constants": {"about": "log₁₀ of rates in s⁻¹ over one saddle at one site, by harmonic transition-state theory. Each takes its method's energies, and r²SCAN+rVV10's quantum vibrations of the atoms that the zero-point terms cover, with those under 50 cm⁻¹ raised to that. The spread is that of the methods with dispersion. It isn't the whole error, since tunnelling, other paths, anharmonic motion and the other atoms' entropy are left out. None is given where a barrier is too low for the theory, or from a molecule that the method binds by under 3kT. They haven't been checked against measurements, and aren't rates of growth or etching.", "tables": [{"of": "From the gas over saddle 1. It's for a free site and an ideal gas at 1 Torr, and holds while adsorbed molecules mostly desorb again. None is given where they would mostly fill the site.", "rates": [{"celsius": 25, "log10_per_second": {"r²SCAN+rVV10": -22.0, "HSE06-D3(BJ)": -24.6, "rev-vdW-DF2": -18.9, "RPBE": -33.5, "ωB97M-V on a cluster": -28.5}, "spread_in_decades": 9.6}, {"celsius": 250, "log10_per_second": {"r²SCAN+rVV10": -11.5, "HSE06-D3(BJ)": -13.0, "rev-vdW-DF2": -9.7, "RPBE": -18.0, "ωB97M-V on a cluster": -15.2}, "spread_in_decades": 5.5}, {"celsius": 600, "log10_per_second": {"r²SCAN+rVV10": -5.7, "HSE06-D3(BJ)": -6.6, "rev-vdW-DF2": -4.7, "RPBE": -9.7, "ωB97M-V on a cluster": -8.0}, "spread_in_decades": 3.3}]}, {"of": "From the path's start over saddle 1. The molecule can desorb instead, so this doesn't rank gases by how readily they react.", "rates": [{"celsius": 25, "log10_per_second": {"r²SCAN+rVV10": -16.1, "HSE06-D3(BJ)": -18.8, "rev-vdW-DF2": -12.8, "RPBE": null, "ωB97M-V on a cluster": -22.4}, "spread_in_decades": 9.6}, {"celsius": 250, "log10_per_second": {"r²SCAN+rVV10": -4.6, "HSE06-D3(BJ)": -6.2, "rev-vdW-DF2": -2.7, "RPBE": null, "ωB97M-V on a cluster": -8.2}, "spread_in_decades": 5.5}]}, {"of": "Backwards from the path's end over saddle 1.", "rates": [{"celsius": 25, "log10_per_second": {"r²SCAN+rVV10": -23.8, "HSE06-D3(BJ)": -24.1, "rev-vdW-DF2": -18.9, "RPBE": -22.6, "ωB97M-V on a cluster": -30.8}, "spread_in_decades": 11.9}, {"celsius": 250, "log10_per_second": {"r²SCAN+rVV10": -7.9, "HSE06-D3(BJ)": -8.1, "rev-vdW-DF2": -5.1, "RPBE": -7.2, "ωB97M-V on a cluster": -11.9}, "spread_in_decades": 6.8}, {"celsius": 600, "log10_per_second": {"r²SCAN+rVV10": 0.6, "HSE06-D3(BJ)": 0.5, "rev-vdW-DF2": 2.3, "RPBE": 1.0, "ωB97M-V on a cluster": -1.8}, "spread_in_decades": 4.1}]}]}, "notes": ["A separate search over sites and conformers found no product of this equation alone that lies more than 0.05 eV below this path's."], "states": {"about": "All of these are r²SCAN+rVV10's, unless a key names another method. An atom's number is its place in the cell, and a bonded neighbour is any atom within about 1.3 times the sum of the covalent radii, which at a saddle can be a mere contact. Energies count from the surface before the step, with any arriving gas far away. An imaginary wavenumber is from DFT's curvature along a direction that the optimiser's model gave, so its size is roughly a lower limit. Stiff vibrations are the harmonic ones above 1300 cm⁻¹, of the atoms around the reacting bonds alone. A slab's gap and edges are those of the whole thin slab at its k-points, surface states and underside included, so they aren't the material's own. Those points omit Γ, so they can overstate even the slab's gap, and serve only to compare states. Where a molecule has no bound empty level, its LUMO is a state of its box. The dipole is the whole cell's, and is positive where its positive end is on top. Bader's charges are left out where their basins were doubtful, and on a slab with covalent bonds between like atoms, where their signs can mislead. Hirshfeld's are on another scale, and are usually several times smaller. ", "in_order": [{"state": "the surface before the step", "is": "a minimum", "lengths_Å": {"Si49–Si42": 2.37}, "bonded_neighbours_Å": {"Si42": "Si37 2.37, Si49 2.37, Si34 2.40, Ge50 2.41", "Si49": "Cl81 2.05, Cl73 2.07, Si42 2.37, Ge41 2.42"}, "hirshfeld_charges_e": {"Si42": 0.0, "Si49": 0.18}, "gap_eV": {"r²SCAN+rVV10": 1.53, "HSE06-D3(BJ)": 1.94}, "band_edges_from_the_vacuum_eV": {"r²SCAN+rVV10": {"highest_filled": -6.3, "lowest_empty": -4.77}, "HSE06-D3(BJ)": {"highest_filled": -6.59, "lowest_empty": -4.65}}, "dipole_e_Å": -0.9}, {"state": "the arriving gas", "is": "a molecule of HCl", "lengths_Å": {"Cl83–H84": 1.28}, "stiff_vibrations_per_cm": [2979], "bonded_neighbours_Å": {"Cl83": "H84 1.28", "H84": "Cl83 1.28"}, "hirshfeld_charges_e": {"Cl83": -0.11, "H84": 0.11}, "homo_lumo_gap_eV": {"r²SCAN+rVV10": 7.79, "HSE06-D3(BJ)": 8.3}}, {"state": "the path's start", "is": "a minimum", "energy_eV": -0.18, "lengths_Å": {"Si49–Cl83": 4.89, "Si42–H84": 4.73, "Cl83–H84": 1.28, "Si49–Si42": 2.37}, "stiff_vibrations_per_cm": [2898], "bonded_neighbours_Å": {"Si42": "Si37 2.37, Si49 2.37, Si34 2.40, Ge50 2.41", "Si49": "Cl81 2.06, Cl73 2.08, Si42 2.37, Ge41 2.42", "Cl83": "H84 1.28", "H84": "Cl83 1.28"}, "hirshfeld_charges_e": {"Si42": 0.0, "Si49": 0.17, "Cl83": -0.12, "H84": 0.06}, "gap_eV": {"r²SCAN+rVV10": 1.53, "HSE06-D3(BJ)": 1.94}, "dipole_e_Å": -1.07}, {"state": "saddle 1", "is": "a saddle", "energy_eV": 1.49, "lengths_Å": {"Si49–Cl83": 2.42, "Si42–H84": 1.76, "Cl83–H84": 1.76, "Si49–Si42": 2.46}, "angles_deg": {"H84–Cl83–Si49": 79, "Si42–Si49–Cl83": 75, "Cl83–H84–Si42": 116, "Si49–Si42–H84": 78}, "imaginary_wavenumber_per_cm": 790, "bonded_neighbours_Å": {"Si42": "H84 1.76, Si34 2.39, Si37 2.42, Si49 2.46, Ge50 2.70", "Si49": "Cl81 2.05, Cl73 2.10, Cl83 2.42, Si42 2.46, Ge41 2.47", "Cl83": "Si49 2.42", "H84": "Si42 1.76, Ge50 1.94"}, "hirshfeld_charges_e": {"Si42": 0.04, "Si49": 0.2, "Cl83": -0.06, "H84": -0.01}, "gap_eV": {"r²SCAN+rVV10": 1.41, "HSE06-D3(BJ)": 1.81}, "dipole_e_Å": -0.91, "other_bonds_since_the_reactants": "Ge50–H84 formed"}, {"state": "intermediate 1", "is": "a minimum", "energy_eV": 0.94, "lengths_Å": {"Si49–Cl83": 2.15, "Si42–H84": 1.61, "Cl83–H84": 2.75, "Si49–Si42": 2.49}, "other_bonds_since_the_reactants": "Ge50–H84 formed, and Si42–Ge50 parted"}, {"state": "saddle 2", "is": "a saddle", "energy_eV": 1.0, "lengths_Å": {"Si49–Cl83": 2.1, "Si42–H84": 1.6, "Cl83–H84": 2.71, "Si49–Si42": 2.87}, "angles_deg": {"H84–Cl83–Si49": 85, "Si42–Si49–Cl83": 75, "Cl83–H84–Si42": 87, "Si49–Si42–H84": 90}, "stiff_vibrations_per_cm": [1749], "bonded_neighbours_Å": {"Si42": "H84 1.60, Si37 2.38, Si34 2.38, Si49 2.87", "Si49": "Cl81 2.04, Cl73 2.09, Cl83 2.10, Ge41 2.44, Si42 2.87", "Cl83": "Si49 2.10", "H84": "Si42 1.60, Ge50 1.70"}, "hirshfeld_charges_e": {"Si42": 0.04, "Si49": 0.23, "Cl83": -0.06, "H84": -0.08}, "gap_eV": {"r²SCAN+rVV10": 1.06, "HSE06-D3(BJ)": 1.44}, "dipole_e_Å": -0.87, "other_bonds_since_the_reactants": "Ge50–H84 formed, and Si42–Ge50 parted"}, {"state": "the path's end", "is": "a minimum", "energy_eV": -0.78, "lengths_Å": {"Si49–Cl83": 2.04, "Si42–H84": 1.48, "Cl83–H84": 2.66, "Si49–Si42": 4.07}, "stiff_vibrations_per_cm": [2219], "bonded_neighbours_Å": {"Si42": "H84 1.48, Si37 2.34, Si34 2.34, Ge50 2.39", "Si49": "Cl73 2.03, Cl81 2.04, Cl83 2.04, Ge41 2.43", "Cl83": "Si49 2.04", "H84": "Si42 1.48"}, "hirshfeld_charges_e": {"Si42": 0.04, "Si49": 0.26, "Cl83": -0.04, "H84": -0.09}, "gap_eV": {"r²SCAN+rVV10": 1.67, "HSE06-D3(BJ)": 2.08}, "dipole_e_Å": -0.85}]}, "structures": {"about": "Positions in Å of the reacting groups and the atoms that hold them, with the vacuum along +z. The minima and saddles are r²SCAN+rVV10's. The slab is periodic in its plane, so two bonded atoms may be printed a cell apart.", "the path's start": "Si34 5.52 8.31 12.67; Si37 8.27 5.52 12.42; Ge41 4.23 4.10 14.02; Si42 6.97 6.84 13.89; Si49 5.62 5.56 15.36; Ge50 8.82 7.79 15.10; Cl73 4.25 7.01 15.94; Cl81 6.25 5.06 17.25; Cl83 5.44 8.17 19.49; H84 6.09 7.95 18.41", "saddle 1": "Si34 5.51 8.31 12.65; Si37 8.26 5.53 12.48; Ge41 4.27 4.13 14.06; Si42 6.78 6.75 13.95; Si49 5.24 5.80 15.61; Ge50 8.95 7.79 15.18; Cl73 3.28 5.96 16.35; Cl81 6.21 5.05 17.24; Cl83 5.59 8.08 16.33; H84 7.01 7.82 15.33", "saddle 2": "Si34 5.54 8.28 12.64; Si37 8.27 5.55 12.43; Ge41 4.17 4.13 14.10; Si42 6.62 6.53 13.84; Si49 4.83 5.65 15.90; Ge50 9.08 7.85 15.24; Cl73 2.86 5.60 16.62; Cl81 5.87 4.70 17.37; Cl83 5.21 7.67 16.32; H84 7.52 7.27 14.94", "the path's end": "Si34 5.52 8.33 12.56; Si37 8.32 5.53 12.33; Ge41 4.11 4.08 14.17; Si42 6.97 6.89 13.68; Si49 4.50 5.07 16.35; Ge50 8.73 7.79 15.03; Cl73 2.56 5.34 16.92; Cl81 5.38 3.74 17.61; Cl83 5.40 6.87 16.66; H84 6.13 5.85 14.32"}, "notes_on_the_results": {"doubts": ["The layer is crowded, with a Cl of the reacting atom 3.05 Å from another atom's, and the energies include that strain or its relief.", "By intermediate 1, Si42–Ge50 parted too. The equation doesn't show that, and the energies include it."]}, "run_times": ["search for the lowest product with the learned potential PET-MAD and D3(BJ), 2 runs (82 to 84 atoms): 138 to 208 s each on 16 vCPUs (AMD EPYC, Intel Xeon).", "relaxations with the learned potential PET-MAD and D3(BJ) (82 atoms): 145 s on 8 vCPUs (AMD EPYC).", "search for the step's paths with the learned potential PET-MAD and D3(BJ) (84 atoms): 2,875 s on 16 vCPUs (AMD EPYC).", "starts for a second search with the learned potential PET-MAD and D3(BJ) (84 atoms): 218 s on 8 vCPUs (AMD EPYC).", "searches for saddles and their ends with a learned potential, and not DFT (84 atoms): 30 s on one shared H100.", "single points on a second search's paths with the learned potential PET-MAD and D3(BJ) (84 atoms): 69 s on 4 vCPUs (AMD EPYC).", "first guesses at the step's saddles with the learned potential PET-MAD and D3(BJ) (84 atoms): 141 s on 16 vCPUs (Intel Xeon).", "relaxations with a learned potential, and not DFT (84 atoms): 28 s on one shared H100.", "checks of the proposed structures with the learned potential PET-MAD and D3(BJ) (84 atoms): 23 s on 8 vCPUs (AMD EPYC).", "single points of a molecule or a capped cluster in HSE06-D3(BJ), ωB97M-V, r²SCAN+rVV10, in a triple-zeta basis, in PySCF, 5 runs (27 to 29 atoms): 341 to 520 s each on 16 vCPUs (AMD EPYC, Intel Xeon).", "single points of a molecule or a capped cluster in HSE06-D3(BJ), ωB97M-V, r²SCAN+rVV10, in a triple-zeta basis, in PySCF (2 atoms): 6 s on 8 vCPUs (AMD EPYC)."]}